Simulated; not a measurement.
{"formula": "Ca2Pd4Sn3Bi", "space_group": "P-4m2", "property": "relaxed structure and formation energy", "method": {"name": "r²SCAN", "program": "our DFT code", "known_error": "On alloys and other crystals with few anions or none in our tests, it missed measured formation enthalpies by 0.05 eV per atom and volumes by 1.5% on average. Its competing phases and elements may have used any of our builds. Put on one zero, their energies agreed within 0.13 meV per atom in nine of ten, but about one magnetic run in fifty ended in another state."}, "notes": ["A learned potential took the relaxation's first steps, and DFT finished it. No distortion of lower symmetry was looked for, except any that an order of spins or orbitals brings, so the crystal may be unstable against one.", "The values with spin–orbit coupling rest on a further run, with no atom moved. All the others leave it out. In our tests on six compounds, our DFT code and VASP differed by 0.01 eV per atom on average in the coupling's effect on the formation energy.", "The hull is built from a list of measured and predicted phases of these elements, in the same method. Most of those were relaxed by a learned potential and then loosely by DFT, which in a few left the potential's cell as it was.", "In our tests the cohesive energies of 22 transition metals missed by 0.4 eV per atom on average, and a compound carries its elements' errors in proportion.", "Without spin–orbit coupling, which lowers free atoms of Tl, Pb, Bi and Po, the cohesive energy is too high.", "The states at the Fermi level are averaged over about 0.1 eV.", "A label such as Pd1 counts that element's sites, in the structure's order.", "Our list of phases has no other structure of this formula, so none was compared.", "r²SCAN puts grey tin, the reference for Sn, about 0.1 eV per atom too far below white tin, the metal (against the real difference in Mehl et al., arXiv:2010.07168). So a metal's formation energy can be about 0.1 eV too high for each Sn atom, as our fit to measured intermetallics also finds, with a wide scatter. That changes its energy above the hull only where elemental Sn is a competing phase."], "values": {"formation_energy_eV_per_atom": -0.644, "energy_above_hull_meV_per_atom": 66, "cohesive_energy_eV_per_atom": 3.91, "band_gap_eV": 0.0, "states_at_fermi_level_per_eV_per_atom": 0.46, "unenhanced_sommerfeld_coefficient_mJ_per_K2_per_mol_of_atoms": 1.09, "density_g_per_cm3": 7.71, "volume_Å3_per_atom": 23.07, "magnetic_order": "none", "formation_energy_with_spin_orbit_eV_per_atom": -0.628, "band_gap_with_spin_orbit_eV": 0.0, "states_at_fermi_level_with_spin_orbit_per_eV_per_atom": 0.45, "dimensions_of_bonding": 3, "is_polar": false, "nearest_neighbours_Å": {"Pd–Sn": 2.59, "Pd–Bi": 2.77, "Ca–Pd": 3.45}, "neighbours": {"Ca": "8 Pd (4 at 3.45 and 4 at 3.52 Å), 6 Sn (4 at 3.49 and 2 at 3.67 Å) and 2 Bi at 3.67 Å [1 more Sn at 3.88 Å]", "Pd1 and Pd2": "4 Sn at 2.65 Å, 4 Pd at 3.26 Å and 4 Ca at 3.45 Å", "Pd3": "3 Sn (1 at 2.59 and 2 at 2.77 Å), 2 Bi at 2.77 Å and 4 Ca at 3.52 Å", "Sn1": "4 Pd at 2.77 Å, 4 Bi at 3.26 Å and 4 Ca at 3.67 Å [distorted cuboctahedron]", "Sn2": "5 Pd (1 at 2.59 and 4 at 2.65 Å) and 4 Ca at 3.49 Å [1 more Ca at 3.88 Å]", "Bi": "4 Pd at 2.77 Å, 4 Sn at 3.26 Å and 4 Ca at 3.67 Å [distorted cuboctahedron]"}, "lowest_mixture_of_other_formulas": [{"formula": "CaPd3Sn2", "space_group": "Pnma", "share_of_atoms": 0.45, "formation_energy_eV_per_atom": -0.701, "structure_is_by_analogy": true}, {"formula": "Ca5Bi4", "space_group": "Cmce", "share_of_atoms": 0.225, "formation_energy_eV_per_atom": -1.016, "structure_is_from": "our own calculations"}, {"formula": "PdSn", "space_group": "Pnma", "share_of_atoms": 0.225, "formation_energy_eV_per_atom": -0.503, "structure_is_from": "the Materials Project"}, {"formula": "Pd5Sn3", "space_group": "C2/c", "share_of_atoms": 0.1, "formation_energy_eV_per_atom": -0.523, "structure_is_by_analogy": true}], "energy_above_that_mixture_meV_per_atom": 66}, "structure": {"cell": {"a": 4.609, "c": 10.861}, "sites": [["Ca", "2g", 0, 0.5, 0.2365], ["Pd", "1a", 0, 0, 0], ["Pd", "1b", 0.5, 0.5, 0], ["Pd", "2g", 0, 0.5, 0.6413], ["Sn", "1c", 0.5, 0.5, 0.5], ["Sn", "2g", 0, 0.5, 0.8797], ["Bi", "1d", 0, 0, 0.5]], "relaxed_in": "r²SCAN", "before_relaxation": {"source": "a calculated one from the Alexandria database", "space_group": "P-4m2", "cell": {"a": 4.623, "c": 11.041}, "sites": [["Ca", "2g", 0, 0.5, 0.2352], ["Pd", "1a", 0, 0, 0], ["Pd", "1b", 0.5, 0.5, 0], ["Pd", "2g", 0, 0.5, 0.643], ["Sn", "1c", 0.5, 0.5, 0.5], ["Sn", "2g", 0, 0.5, 0.8795], ["Bi", "1d", 0, 0, 0.5]]}}, "notes_on_the_results": {"notes": ["The formation energy is relative to fcc Ca, fcc Pd (ferromagnetic in r²SCAN, unlike the real metal; the moments lower that metal by about 10 meV per Pd atom), grey Sn and rhombohedral Bi.", "No lower state came from starting with parallel spins."]}, "run_times": {"relaxation_and_ground_state": ["The learned potential PET-MAD, first guess at the structure, which DFT may not use (10 atoms): 10 s on 4 vCPUs (Intel Xeon).", "Our DFT code, r²SCAN single point, 5 runs (10 atoms): from 10 s (144 k-points, light settings) to 22 s (75 k-points, spin-polarised) on 4 vCPUs (AMD EPYC), summing to 84 s.", "Our DFT code, r²SCAN relaxation (10 atoms, 192 k-points, 6 steps): 14 s on 16 vCPUs (AMD EPYC).", "Our DFT code, r²SCAN single point with band energies (10 atoms, 196 k-points, bands at 111 k-points): 15 s on 16 vCPUs (AMD EPYC).", "Our DFT code, r²SCAN single point with density of states (10 atoms, 147 k-points, 1,176-point k-mesh for the density of states): 8 s on 16 vCPUs (AMD EPYC).", "Our DFT code, r²SCAN+SOC single point with density of states (10 atoms, 147 k-points, 1,176-point k-mesh for the density of states): 54 s on 16 vCPUs (AMD EPYC).", "Together these used 31 vCPU-minutes."]}}